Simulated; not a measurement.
{"property": "adsorption energy", "adsorbate": "SOCl2", "adsorbate_name": "thionyl chloride", "adsorbate_formula": "Cl2OS", "surface": "bare Mo(110)", "series": ["Adsorption of chlorinating gases on bare Mo(110), changing the gas", "Adsorption of compounds of S on bare Mo(110), changing the ligands", "Adsorption of SOCl2 on the close-packed faces of bare metals, changing the metal", "Adsorption of SOCl2 on the metals, nitrides and oxides that meet in selective deposition, changing the surface"], "definition": "The energy of the slab with one adsorbate, less those of the relaxed clean slab and the free adsorbate, so that a negative one means binding. It has no zero-point, thermal or spin–orbit term.", "method": "Plane-wave PAW DFT, with a dipole correction and Gaussian smearing of 0.2 eV, extrapolated to none. r²SCAN+rVV10 relaxed the slabs at a cutoff of 570 eV with a Γ-centred 3×3 mesh. rev-vdW-DF2 and vdW-DF2 each relaxed the lowest structure and its references again, with no search of its own (so a looser form may be lower in it) and with the slab scaled to its own lattice, at 510 eV (570 for vdW-DF2). The free adsorbate is in a box, at Γ with 0.01 eV of smearing. The DFT code's cutoffs are the middle of a smooth edge, and its single points have its search for lower electronic states. The slab's runs have no spin.", "slab": "The slab was cut from the bulk crystal, with 4 atomic layers. The lowest 2 are held at the bulk's places. Its cell has 64 Mo, and one adsorbate on one side, which is 0.89 per nm².", "search": "The learned potential PET-MAD with D3 and another learned potential proposed poses from 208 starts and 48 further moves. DFT took a few steps in 7 trials, and went on to relax 4. The search was for the whole molecule, and didn't look for its reactions, whose products may lie much lower. Starts were put in contact, so a barrier may lie between the gas and a structure here.", "known_errors": "Against 21 measured energies of atoms, CH₃, CO and NO on late transition metals, most at a higher coverage than ours, r²SCAN+rVV10 failed our check. It missed them by 0.55 eV on average (23% of their mean), always binding too strongly, and changes between like cases by 0.14 eV (38%). The other methods' errors in the energies were 20% in rev-vdW-DF2, 8% in vdW-DF2 and 8% in RPBE. For CO and NO alone r²SCAN+rVV10's error was 51%, and it put CO on another site on 4 of 5 metals where it is measured on top. None of those adsorbates had Cl or S. Against the RPA on its own structures, on Cu, Ru, Mo and TiN, r²SCAN+rVV10 bound molecules more strongly by 0.42 eV on average (44%, in 38 cases), and atoms and radicals by 0.45 eV (12%, in 17). rev-vdW-DF2 did so by 21% and 13%. In 70 random cases, two searches that were at least as thorough as this one differed by over 0.05 eV in five (by up to 1.2 eV, or about 50%), and in a sixth only one of them found a minimum with the molecule whole. So a lower structure is missed in a few per cent or more. In 25 cases, 1.3 to 2 times the area moved the energy by 0.02 eV on average (1%), and 0.19 at most. On ten metallic faces two more held layers moved CO's and O's energies by 0.06 eV on average (2%), and by 0.13 at most.", "outcome": "No start stayed whole when DFT relaxed it, even one that began with no bond to the surface, so there is no value for the whole adsorbate. The rest is for the lowest product of those starts or of the same at other sites, which needn't be the lowest that there is.", "energy_of_that_product_eV": {"r²SCAN+rVV10": -12.18, "rev-vdW-DF2": -11.25, "vdW-DF2": -10.36}, "agreement": "The 3 functionals agree on the sign. They span 1.82 eV, or 15% of r²SCAN+rVV10's value.", "in_r²SCAN+rVV10": {"geometry": {"about": "A bond here is a distance within 0.4 Å of the sum of two covalent radii, or 0.3 Å with H.", "binding": "It is split into S (bonded to the surface's Mo), O (bonded to the surface's Mo) and 2 × Cl (bonded to the surface's Mo). Within the adsorbate 1 S–O and 2 S–Cl bonds opened.", "bonds_to_the_surface": {"adsorbate S (which had bonds to 2 Cl and 1 O) to surface Mo": {"ang": [2.39, 2.4, 2.65, 2.76], "bond_index_ICOBI": [0.56, 0.55, 0.34, 0.27]}, "adsorbate O (which had bonds to 1 S) to surface Mo": {"ang": [2.01, 2.04, 2.05], "bond_index_ICOBI": [0.54, 0.53, 0.52]}, "adsorbate Cl (which had bonds to 1 S) to surface Mo": {"ang": [2.5, 2.51, 2.56, 2.57, 2.57, 2.58], "bond_index_ICOBI": [0.33, 0.32, 0.29, 0.28, 0.28, 0.28]}}, "height_of_its_lowest_O_over_the_outermost_Mo_ang": 1.2, "largest_move_in_the_slab_but_for_H_ang": {"Mo": 0.16}, "shortest_distance_to_its_periodic_images_ang": 5.02}, "rVV10's_term_within_the_whole_eV": -0.57, "bader_charges_e": {"net_on_the_adsorbate's_atoms": -3.3, "at_its_closest_bonds_before_and_after": {"adsorbate O (which had bonds to 1 S)": [-1.23, -1.12], "adsorbate Cl (which had bonds to 1 S)": [-0.27, -0.65], "adsorbate S (which had bonds to 2 Cl and 1 O)": [1.76, -0.89], "surface Mo": [-0.07, 0.22]}}, "dipole_of_the_free_adsorbate_debye": 1.26, "work_function_clean_and_covered_eV": [4.74, 4.7], "d_band_centre_of_the_clean_site_from_the_fermi_level_eV": {"Mo": -0.22}, "other_relaxed_structures": [{"binding": "It is split into S (bonded to the surface's Mo), O (bonded to the surface's Mo) and 2 × Cl (bonded to the surface's Mo). Within the adsorbate 1 S–O and 2 S–Cl bonds opened.", "energy_from_the_same_zero_eV": -11.94}], "structure": {"about": "In Å, from the slab's nearest atom, with z along the outward normal.", "cell_ang": [[10.891, 0.0, 0.0], [-3.63, 10.268, 0.0], [0.0, 0.0, 28.0]], "adsorbate": ["S -4.65 1.41 1.71", "O -1.29 0.96 1.21", "Cl -3.14 6.06 1.92", "Cl 2.13 4.27 1.90"], "nearest_atoms_of_the_slab": ["Mo 0.00 0.00 0.00", "Mo -1.03 2.61 0.05", "Mo -2.81 0.07 0.14", "Mo -3.72 2.74 -0.05", "Mo -5.54 -0.02 0.00", "Mo 0.77 5.22 0.03", "Mo -1.80 5.13 0.01", "Mo -4.64 5.24 0.02", "Mo 3.64 5.17 0.02", "Mo 1.82 2.59 -0.02", "Mo -2.82 7.77 0.01", "Mo -6.37 2.57 0.06", "Mo -1.89 1.35 -2.12", "Mo -5.60 7.81 -0.04", "Mo -4.60 1.33 -2.15"]}}, "as_the_other_functionals_relaxed_it": {"rev-vdW-DF2": {"lattice_longer_by_percent": 0.1, "bond_from_its_S_to_Mo_ang": 2.4}, "vdW-DF2": {"lattice_longer_by_percent": 2.7, "bond_from_its_O_to_Mo_ang": 2.06}}, "orbital_levels_from_the_vacuum_eV": {"about": "An empty level within 1.2 eV of the vacuum is left out.", "r²SCAN+rVV10": {"free_adsorbate": {"highest_filled": -7.91, "lowest_empty": -3.48}}}, "runs_below": "They are those on the slab with its adsorbate, and any that ran out of memory. The references' had like inputs, and are left out with their warnings. The first steps were stopped after six on purpose, which the DFT code can call a failure.", "run_times": ["relaxations with a learned potential, and not DFT (68 atoms): 25 s on one shared H100.", "search for poses with the learned potential PET-MAD-S 1.6.0 and D3 (68 atoms): 643 s on 16 vCPUs (Intel Xeon).", "r²SCAN+rVV10 first steps from several poses in the DFT code, 2 runs (68 atoms): 919 to 951 s each on 8 vCPUs (AMD EPYC).", "r²SCAN+rVV10 relaxation, 2 runs (68 atoms): 580 to 2,681 s each on 8 vCPUs (Intel Xeon).", "run in the DFT code that needed more memory, 2 runs: 310 to 479 s each on 8 vCPUs (AMD EPYC).", "r²SCAN+rVV10 single point (68 atoms): 637 s on 16 vCPUs (Intel Xeon).", "r²SCAN+rVV10 single point (68 atoms): 378 s on 8 vCPUs (AMD EPYC).", "rev-vdW-DF2 relaxation (68 atoms): 162 s on 8 vCPUs (AMD EPYC).", "rev-vdW-DF2 single point (68 atoms): 107 s on 8 vCPUs (AMD EPYC).", "vdW-DF2 relaxation (68 atoms): 310 s on 8 vCPUs (AMD EPYC).", "vdW-DF2 single point (68 atoms): 59 s on 16 vCPUs (AMD EPYC)."]}